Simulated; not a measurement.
{"series": "Ions by the loss of tBu from MMe3(tBu), in the gas", "what_changes": "the central atom, M", "about": "These values are gathered from the members' own records, and the series may have further members that aren't given here. A pair of members is compared in the methods that have both. The methods disagree on it if two put it in opposite orders, each by more than any stated margin, and it's otherwise too close to tell if one is within that margin. Signs are counted likewise. A percentage is null where the mean size is within the margin. Agreement between methods doesn't show that they're right.", "quantities": [{"quantity": "the threshold at 0 K of dissociative attachment, with the electron on what is lost, in eV", "methods_and_checks": ["A threshold is the least energy that an electron has to bring for the parts at rest, with no barrier or resonance calculated, and a negative one means that the step gives out energy. Single points in PySCF, in a triple-zeta basis with diffuse functions (quadruple zeta for CCSD(T)), on ωB97X-D3(BJ) structures, with a shared spin–orbit shift and, unless the value is vertical, zero-point energy. A member may never have been made. Each ion has the lowest form that any start reached. Other isomers weren't searched for, and may lie lower. Thresholds of attachment aren't checked against measurements."], "members": [{"member": "e⁻ + SiMe3(tBu) → SiMe3 + tBu⁻", "ωB97M-V": 3.74, "PBE0-D3(BJ)": 3.52, "r²SCAN-D4": 3.33, "B2GP-PLYP-D3(BJ)": 3.61, "CCSD(T)": 3.61}, {"member": "e⁻ + GeMe3(tBu) → GeMe3 + tBu⁻", "ωB97M-V": 3.22, "PBE0-D3(BJ)": 3.14, "r²SCAN-D4": 2.96, "B2GP-PLYP-D3(BJ)": 3.25}, {"member": "e⁻ + SnMe3(tBu) → SnMe3 + tBu⁻", "ωB97M-V": 2.73, "PBE0-D3(BJ)": 2.66, "r²SCAN-D4": 2.45, "B2GP-PLYP-D3(BJ)": 2.75}], "agreement": {"margin": 0.05, "all methods": {"on_each_member's_sign": {"agree": 3, "disagree": 0}, "on_each_pair's_order": {"agree": 3, "disagree": 0}}, "PBE0-D3(BJ) against ωB97M-V": {"on_each_member's_sign": {"agree": 3, "disagree": 0}, "on_each_pair's_order": {"agree": 3, "disagree": 0}, "mean_difference": -0.123, "mean_absolute_difference_as_percent_of_the_mean_size": 3.8, "mean_absolute_difference_in_changes_between_members_as_percent_of_their_mean_size": 14.9}, "r²SCAN-D4 against ωB97M-V": {"on_each_member's_sign": {"agree": 3, "disagree": 0}, "on_each_pair's_order": {"agree": 3, "disagree": 0}, "mean_difference": -0.317, "mean_absolute_difference_as_percent_of_the_mean_size": 9.8, "mean_absolute_difference_in_changes_between_members_as_percent_of_their_mean_size": 14.9}, "B2GP-PLYP-D3(BJ) against ωB97M-V": {"on_each_member's_sign": {"agree": 3, "disagree": 0}, "on_each_pair's_order": {"agree": 3, "disagree": 0}, "mean_difference": -0.0267, "mean_absolute_difference_as_percent_of_the_mean_size": 1.9, "mean_absolute_difference_in_changes_between_members_as_percent_of_their_mean_size": 15.8}}}, {"quantity": "the threshold at 0 K of dissociative ionisation, in eV", "methods_and_checks": ["A threshold is the least energy that an electron has to bring for the parts at rest, with no barrier or resonance calculated, and a negative one means that the step gives out energy. Single points in PySCF, in a triple-zeta basis with diffuse functions (quadruple zeta for CCSD(T)), on ωB97X-D3(BJ) structures, with a shared spin–orbit shift and, unless the value is vertical, zero-point energy. A member may never have been made. Each ion has the lowest form that any start reached. Other isomers weren't searched for, and may lie lower. The check that follows covers only the members that are marked as within it. On 16 measured thresholds of dissociative ionisation (of halomethanes, three hydrides and three carbonyls), ωB97M-V is off by a mean of 0.25 eV (2.1%), which passes the limit of 3% that was set beforehand, as do its trends."], "members": [{"member": "e⁻ + SiMe3(tBu) → SiMe3⁺ + tBu + 2 e⁻", "ωB97M-V": 9.65, "PBE0-D3(BJ)": 9.51, "r²SCAN-D4": 9.39, "B2GP-PLYP-D3(BJ)": 9.63, "CCSD(T)": 9.85}, {"member": "e⁻ + GeMe3(tBu) → GeMe3⁺ + tBu + 2 e⁻", "ωB97M-V": 9.32, "PBE0-D3(BJ)": 9.16, "r²SCAN-D4": 9.09, "B2GP-PLYP-D3(BJ)": 9.36}, {"member": "e⁻ + SnMe3(tBu) → SnMe3⁺ + tBu + 2 e⁻", "ωB97M-V": 8.89, "PBE0-D3(BJ)": 8.71, "r²SCAN-D4": 8.62, "B2GP-PLYP-D3(BJ)": 8.9}], "agreement": {"margin": 0.05, "all methods": {"on_each_member's_sign": {"agree": 3, "disagree": 0}, "on_each_pair's_order": {"agree": 3, "disagree": 0}}, "PBE0-D3(BJ) against ωB97M-V": {"on_each_member's_sign": {"agree": 3, "disagree": 0}, "on_each_pair's_order": {"agree": 3, "disagree": 0}, "mean_difference": -0.16, "mean_absolute_difference_as_percent_of_the_mean_size": 1.7, "mean_absolute_difference_in_changes_between_members_as_percent_of_their_mean_size": 5.3}, "r²SCAN-D4 against ωB97M-V": {"on_each_member's_sign": {"agree": 3, "disagree": 0}, "on_each_pair's_order": {"agree": 3, "disagree": 0}, "mean_difference": -0.253, "mean_absolute_difference_as_percent_of_the_mean_size": 2.7, "mean_absolute_difference_in_changes_between_members_as_percent_of_their_mean_size": 5.3}, "B2GP-PLYP-D3(BJ) against ωB97M-V": {"on_each_member's_sign": {"agree": 3, "disagree": 0}, "on_each_pair's_order": {"agree": 3, "disagree": 0}, "mean_difference": 0.01, "mean_absolute_difference_as_percent_of_the_mean_size": 0.3, "mean_absolute_difference_in_changes_between_members_as_percent_of_their_mean_size": 7.9}}}, {"quantity": "the threshold at 0 K of dissociative attachment, with the electron on what remains, in eV", "methods_and_checks": ["A threshold is the least energy that an electron has to bring for the parts at rest, with no barrier or resonance calculated, and a negative one means that the step gives out energy. Single points in PySCF, in a triple-zeta basis with diffuse functions (quadruple zeta for CCSD(T)), on ωB97X-D3(BJ) structures, with a shared spin–orbit shift and, unless the value is vertical, zero-point energy. A member may never have been made. Each ion has the lowest form that any start reached. Other isomers weren't searched for, and may lie lower. Thresholds of attachment aren't checked against measurements."], "members": [{"member": "e⁻ + SiMe3(tBu) → SiMe3⁻ + tBu", "ωB97M-V": 2.68, "PBE0-D3(BJ)": 2.56, "r²SCAN-D4": 2.42, "B2GP-PLYP-D3(BJ)": 2.7, "CCSD(T)": 2.68}, {"member": "e⁻ + GeMe3(tBu) → GeMe3⁻ + tBu", "ωB97M-V": 1.86, "PBE0-D3(BJ)": 1.79, "r²SCAN-D4": 1.6, "B2GP-PLYP-D3(BJ)": 1.95}, {"member": "e⁻ + SnMe3(tBu) → SnMe3⁻ + tBu", "ωB97M-V": 1.03, "PBE0-D3(BJ)": 0.94, "r²SCAN-D4": 0.71, "B2GP-PLYP-D3(BJ)": 1.05}], "agreement": {"margin": 0.05, "all methods": {"on_each_member's_sign": {"agree": 3, "disagree": 0}, "on_each_pair's_order": {"agree": 3, "disagree": 0}}, "PBE0-D3(BJ) against ωB97M-V": {"on_each_member's_sign": {"agree": 3, "disagree": 0}, "on_each_pair's_order": {"agree": 3, "disagree": 0}, "mean_difference": -0.0933, "mean_absolute_difference_as_percent_of_the_mean_size": 5.0, "mean_absolute_difference_in_changes_between_members_as_percent_of_their_mean_size": 3.0}, "r²SCAN-D4 against ωB97M-V": {"on_each_member's_sign": {"agree": 3, "disagree": 0}, "on_each_pair's_order": {"agree": 3, "disagree": 0}, "mean_difference": -0.28, "mean_absolute_difference_as_percent_of_the_mean_size": 15.1, "mean_absolute_difference_in_changes_between_members_as_percent_of_their_mean_size": 3.6}, "B2GP-PLYP-D3(BJ) against ωB97M-V": {"on_each_member's_sign": {"agree": 3, "disagree": 0}, "on_each_pair's_order": {"agree": 3, "disagree": 0}, "mean_difference": 0.0433, "mean_absolute_difference_as_percent_of_the_mean_size": 2.3, "mean_absolute_difference_in_changes_between_members_as_percent_of_their_mean_size": 4.2}}}]}